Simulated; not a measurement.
{"formula": "Y6GaAl2", "space_group": "Immm", "property": "surface energy and work function", "of": {"face": "(0 1 1)", "terminations": ["Ga, with YAl at 0.85 Å beneath it as cut", "YAl, with 2 Y at 0.83 Å beneath it as cut"]}, "method": {"name": "r²SCAN on a slab", "program": "dft", "known_error": "In our r²SCAN tests, work functions were 0.2 eV too low on average and up to 0.7 (37 faces of 16 crystals), and five elements' mean surface energies within 21% of measurement; compounds' are untested."}, "notes": ["The surface stress is rough: in our test on one face of a metal, it went from 0.8 to 1.9 N/m with the mesh and the thickness.", "The cut breaks 17.3 Y–Y (3.53 to 3.80 Å), 8.6 Y–Ga (3.25 to 3.89 Å), 5.8 Y–Al (3.14 Å) and 1.4 Al–Al (2.56 Å) bonds per nm², for the two new faces together.", "The slab's two sides differ, so its energy and stress are their means, and any pair of numbers is in the order of the terminations.", "The slab is bare and stoichiometric. A learned potential (PET-OMat) chose its cut and starting positions, from which r²SCAN relaxed it, with its middle held. A reconstruction may have been missed, and no other thickness was tried."], "structure": {"cell": {"a": 9.679, "b": 9.836, "c": 10.455}, "sites": [["Y", "8l", 0, 0.2917, 0.3239], ["Y", "8m", 0.1951, 0, 0.2469], ["Y", "8n", 0.1762, 0.2654, 0], ["Ga", "2a", 0, 0, 0], ["Ga", "2c", 0.5, 0.5, 0], ["Al", "4e", 0.357, 0, 0], ["Al", "4j", 0.5, 0, 0.3778]], "relaxed_in": "r²SCAN", "starting_structure": "a calculated one from the Alexandria database", "slab": {"atoms": 36, "thickness_A": 14.3, "surface_cell": {"a": 8.66, "b": 8.66, "gamma": 112.0}}}, "values": {"mean_surface_energy_J_per_m2": 1.1, "work_function_eV": [3.84, 3.57], "mean_tensile_surface_stress_averaged_over_directions_N_per_m": 0.9, "outer_atoms_move_out_from_slab_middle_A": [{"Ga": -0.69}, {"Al": 0.17, "Y": 0.02}]}, "ground_state": {"method": "r²SCAN", "program": "dft", "energy_above_hull_meV_per_atom": 43, "magnetic_order": "none"}, "notes_on_the_results": {"notes": ["Another cut of this face gives 1.09 J/m²."]}, "run_times": {"this_property": ["The learned potential PET-OMat, first guess at the structure, which DFT may not use (18 atoms): 13 s on 4 vCPUs (AMD EPYC).", "The learned potential PET-OMat, screening and relaxations of candidate slabs, 3 runs (at most 112 atoms): from 72 s (1 face) to 6.2 min (13 faces) on 16 vCPUs, summing to 9.2 min.", "r²SCAN relaxation in a fixed cell, 6 runs (cell with vacuum): from 43 s (36 atoms, 25 k-points, 5 steps) to 2.3 min (72 atoms, 15 k-points, 6 steps) on 16 vCPUs, summing to 8.6 min.", "r²SCAN single point, 12 runs: from 35 s (36 atoms, 49 k-points, cell with vacuum) to 4.2 min (72 atoms, 28 k-points, cell with vacuum) on 16 vCPUs, summing to 21 min.", "Together these used 10 vCPU-hours.", "These runs were for 6 cuts of its faces together."]}}